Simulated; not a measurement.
{"formula": "KEuGe2O6", "space_group": "C2/c", "property": "Mössbauer parameters", "of": {"nucleus": "151Eu"}, "method": {"name": "r²SCAN", "program": "dft", "known_error": "In our tests its isomer shifts missed 26 measured ones by 1.3 mm/s on average, of a range of 14."}, "notes": ["The parameters are for atoms at rest. Velocities are for the γ ray of 21.54 keV. The coupling is eQVzz, for the ground level's tabulated quadrupole moment Q of +903 mb (Stone, IAEA, INDC(NDS)-0833, 2021). A site's number counts its element's sites in the structure's order.", "The isomer shift is against EuF₃, from the density at the nucleus by a straight line that is fitted to the measured shifts of 26 sites. It spreads the shifts of Eu(II) about half as widely again as they are measured. For Eu(III) it has held only in oxides and a fluoride. Beside Cl and Br, r²SCAN left that ion partly divalent, and its shift 4 mm/s too low. We haven't compared this nucleus's calculated couplings with measured ones.", "Spin–orbit coupling is left out, which can move the gradients at and beside Eu. In our tests it moved some heavy elements' by next to nothing, and Bi's in Bi₂Se₃ by over half.", "The gradients are those of the magnetic state, whose order, uneven filling of the orbitals or slight distortion can give a site a gradient or an asymmetry that the structure's symmetry forbids.", "The remaining notes are on the crystal's structure and ground state.", "r²SCAN puts Eu's filled 4f levels too high, which narrows the gap of a compound of divalent Eu or closes it, and its volume can be 5% too small. It also binds trivalent Eu too weakly, by about 0.6 eV for each Eu atom beyond its usual error, in our test against measurement.", "Beside the open 4f shell of trivalent Ce, Eu or Yb, the gap in r²SCAN usually opens at the 4f levels, and was 4 to 8 times too narrow in our tests on five oxides.", "r²SCAN can choose the wrong magnetic order, or give one to a crystal that really has none."], "caution": "The crystal's structure or ground state is in some doubt; see the notes after the results.", "values": {"sites": {"Eu1": {"isomer_shift_mm_per_s": 0.6, "quadrupole_coupling_mm_per_s": null}, "Eu2": {"isomer_shift_mm_per_s": 2.2, "quadrupole_coupling_mm_per_s": null}}, "mean_isomer_shift_mm_per_s": 1.7}, "structure": {"cell": {"a": 8.672, "b": 10.925, "c": 19.268, "beta": 102.25}, "sites": [["K", "4e", 0, 0.1052, 0.25], ["K", "8f", 0.1828, 0.3951, 0.5743], ["Eu", "4e", 0, 0.6423, 0.25], ["Eu", "8f", 0.1797, 0.2082, 0.0822], ["Ge", "8f", 0.0269, 0.0887, 0.5931], ["Ge", "8f", 0.1136, 0.4194, 0.3928], ["Ge", "8f", 0.2343, 0.3669, 0.2592], ["O", "8f", -0.0031, 0.0664, 0.3976], ["O", "8f", 0.0228, 0.3745, 0.06], ["O", "8f", 0.0742, 0.1546, 0.6808], ["O", "8f", 0.104, 0.326, 0.3162], ["O", "8f", 0.1088, 0.4254, 0.8717], ["O", "8f", 0.1313, 0.1671, 0.9573], ["O", "8f", 0.1948, 0.1176, 0.5553], ["O", "8f", 0.1936, 0.4894, 0.7243], ["O", "8f", 0.2467, 0.2511, 0.7979]], "relaxed_in": "r²SCAN", "starting_structure": "a measured one from the Crystallography Open Database"}, "ground_state": {"method": "r²SCAN", "program": "dft", "energy_above_hull_meV_per_atom": 0, "magnetic_order": "ferromagnetic", "kind_of_order_is_decided_in_this_method": false}, "notes_on_the_results": {"notes": ["At Eu1 the calculation gives a quadrupole coupling eQVzz of −20.11 mm/s, from Vzz = −16.0 at 62° to its shortest bond (to O) and η = 0.03, with Vzz in 10²¹ V/m².", "At Eu2 the calculation gives a quadrupole coupling eQVzz of −12.00 mm/s, from Vzz = −9.55 at 55° to its shortest bond (to O) and η = 0.61, with Vzz in 10²¹ V/m².", "No quadrupole coupling is given as a value, since the f shell isn't half full, and this calculation can't be relied on for which of its orbitals are filled.", "No hyperfine field is given, since in our tests at Eu and Gd its contact part was 3 to 8 times the whole measured field.", "The remaining notes are on the crystal's structure and ground state.", "Its Eu has a moment of about 6 μB, which marks it as trivalent, or nearly so. The real trivalent ion has no moment in its ground state, since its orbital moment, which is left out here, cancels its spin. r²SCAN also puts its one empty majority-spin 4f level at or just above the Fermi level, which closes any real gap or makes it far too narrow.", "The magnetic order is undecided, since the lowest states are too close to rank with confidence.", "The gap depends on the order: in r²SCAN and on the same k-points, another state, with opposed spins and no net moment, has a gap that is 0.08 eV wider."]}, "run_times": {"this_property": ["r²SCAN single point with electric field gradients (60 atoms, 50 k-points, spin-polarised): 7.4 min on 16 vCPUs (AMD EPYC)."]}}